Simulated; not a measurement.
{"formula": "NaPb2YBr8", "space_group": "P2/m", "property": "orbital make-up of the electronic states", "method": {"name": "r²SCAN+rVV10, with Löwdin's projections of the states", "program": "our DFT code", "known_error": "In our tests on 61 crystals, our DFT code and VASP agreed within 0.05 eV on a centre and 1 point on a share nine times in ten, but another choice of orbitals often changes a share by 10 to 60% of itself, and typically moves a centre by 0.1 eV, or by 0.3 for an early metal's d and 0.7 for a metal's p."}, "notes": ["Our DFT code projects the states on free atoms' orbitals, made orthogonal by Löwdin's method, and our own script averages over energy, so counts and shares are approximate.", "A shell's centre is the mean energy of the middle 80% of its filled states, over all its element's atoms, and its marks are the means around their 10% and 90% points. Its count includes its share of the bonds, so a formally empty shell has one too.", "Energies are from the valence-band top, and states are counted down to −17 eV. A shell may have gaps between its marks, so its centre is a mean and needn't be a level. Weight in a distant band can pull a mark far out, and the centre too.", "The shares of the highest filled and the lowest empty state are means over any states that are degenerate with them. Those within 0.3 eV can differ, since a flatter band nearby can outweigh that state.", "The rest of the states lies in shells that aren't named, such as most elements' outer s, or in no orbital, as between the atoms. Most metals' empty p shells aren't projected on, so their neighbours' counts and shares take in part of that weight.", "The d shell of Y is wide enough to take in part of the neighbours' states, so its weight in the filled states can be too high.", "These states are calculated without spin–orbit coupling, which would split Br 4p and Pb 6p.", "The remaining notes are on the crystal's structure and ground state.", "The gap of a halide in r²SCAN+rVV10 is typically 25 to 35% too narrow, by our tests.", "With spin–orbit coupling a gap in r²SCAN+rVV10 is usually too narrow, so it needn't be nearer the real one than the gap without."], "structure": {"cell": {"a": 6.629, "b": 8.679, "c": 7.053, "beta": 90.45}, "sites": [["Na", "1a", 0, 0, 0], ["Pb", "2l", 0.5, 0.2445, 0.5], ["Y", "1b", 0, 0.5, 0], ["Br", "2m", 0.2472, 0, 0.6556], ["Br", "2n", 0.225, 0.5, 0.6657], ["Br", "4o", 0.2429, 0.2625, 0.1425]], "relaxed_in": "r²SCAN+rVV10", "starting_structure": "a calculated one from the Alexandria database"}, "values": {"filled_shells": {"Pb 6s": {"electrons_per_atom": 2.0, "centre_eV": -6.37, "lower_mark_eV": -7.7, "upper_mark_eV": -0.5}, "Pb 6p": {"electrons_per_atom": 1.3, "centre_eV": null, "lower_mark_eV": null, "upper_mark_eV": -1.6}, "Y 4d": {"electrons_per_atom": 1.6, "centre_eV": null, "lower_mark_eV": null, "upper_mark_eV": -1.2}, "Br 4p": {"electrons_per_atom": 5.4, "centre_eV": -1.64, "lower_mark_eV": -2.9, "upper_mark_eV": -0.6}}, "shares_within_0.3_eV_of_the_valence_band_top_percent": {"Br 4p": 83, "Pb 6s": 15, "Y 4d": 1, "Pb 6p": 1, "the rest": 1}, "shares_within_0.3_eV_of_the_conduction_band_bottom_percent": {"Pb 6p": 47, "Y 4d": 38, "Br 4p": 6, "the rest": 9}, "shares_of_the_highest_filled_state_percent": {"Br 4p": 82, "Pb 6s": 16, "Y 4d": 1, "the rest": 1}, "shares_of_the_lowest_empty_state_percent": {"Y 4d": 46, "Pb 6p": 45, "Br 4p": 1, "the rest": 8}}, "ground_state": {"method": "r²SCAN+rVV10", "program": "our DFT code", "energy_above_hull_meV_per_atom": 35, "magnetic_order": "none"}, "notes_on_the_results": {"notes": ["Part of Pb 6p lies far down, among the s bands, which pull its lower mark down to −13.9 eV, and can pull its centre too, which comes out at −3.82 eV, so neither is given as a value.", "Part of Y 4d lies far down, among the s bands, which pull its lower mark down to −13.3 eV, and can pull its centre too, which comes out at −3.25 eV, so neither is given as a value."]}, "run_times": {"this_property": ["Our DFT code, r²SCAN+rVV10 single point with density of states (12 atoms, 48 k-points, 504-point k-mesh for the density of states): 56 s on 16 vCPUs (Intel Xeon)."]}}